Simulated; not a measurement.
{"formula": "Na3Y3ThTe8", "space_group": "R-3m", "property": "Bader charges", "method": {"name": "r²SCAN+rVV10, with Bader's analysis of the density", "program": "our DFT code", "known_error": "In our tests on over 100 crystals, our DFT code's and VASP's mean charges of an element differed by 0.01 e in the median, and by about 0.3 e at most, in perchlorates, where our DFT code's match a calculation with all the electrons."}, "notes": ["Sites are numbered by element in the order of the structure's list, and are given only where an element's atoms differ by 0.05 e or more.", "A Bader charge is not an oxidation state: in a salt it's usually smaller, and in an alloy it also counts how the atoms share the space.", "Our own script averages the atoms' charges, and gives any maximum of the density on a bond between two like atoms of a non-metal or metalloid to those atoms.", "The values leave out spin–orbit coupling.", "The remaining notes are on the crystal's structure and ground state.", "The gap in r²SCAN+rVV10 is typically 20 to 30% too narrow, by our tests.", "With spin–orbit coupling a gap in r²SCAN+rVV10 is usually too narrow, so it needn't be nearer the real one than the gap without."], "values": {"mean_charges_e": {"Na": 0.86, "Y": 1.87, "Th": 2.06, "Te": -1.28}, "charges_of_unlike_sites_e": {"Te1": -1.37, "Te2": -1.25}, "mean_basin_volumes_Å3": {"Na": 10.1, "Y": 16.4, "Th": 23.7, "Te": 49.3}}, "structure": {"cell": {"a": 8.821, "c": 22.218}, "sites": [["Na", "9d", 0.5, 0, 0.5], ["Y", "9e", 0.5, 0, 0], ["Th", "3a", 0, 0, 0], ["Te", "6c", 0, 0, 0.2546], ["Te", "18h", 0.1633, 0.8367, 0.587]], "relaxed_in": "r²SCAN+rVV10", "starting_structure": "a calculated one from the Alexandria database"}, "ground_state": {"method": "r²SCAN+rVV10", "program": "our DFT code", "energy_above_hull_meV_per_atom": 19, "magnetic_order": "none"}, "run_times": {"this_property": ["Our DFT code, r²SCAN+rVV10 single point with Bader charges (15 atoms, 108 k-points): 18 s on 16 vCPUs (Intel Xeon)."]}}